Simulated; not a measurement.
{"formula": "Ni4PtSe8", "space_group": "C2/m", "property": "magnetic ground state among collinear orders", "method": {"name": "r²SCAN", "program": "dft", "known_error": "On metals of V to Ni other than oxides and halides in our tests, it told rightly whether a magnet has a net moment or is an antiferromagnet in 82 of 96, made strong magnets' net moments 14% too large on average, and gave moments to 13 of 22 that have no magnetic order. Its competing phases and elements may have used any of our builds. Put on one zero, their energies agreed within 0.13 meV per atom in nine of ten, but about one magnetic run in fifty ended in another state."}, "notes": ["The moments are spins alone, and a site's is that within a sphere whose radius is about 0.4 of its atom's shortest bond.", "A label such as Ni1 counts that element's sites, in the structure's order.", "Plain r²SCAN's moments in the antiferromagnetic metals that we tested were about right where the measured ones are large, but 1 to 2 μB too high where those are about 2 μB or less. Plain r²SCAN also gives moments, small or large, to many metals that have no magnetic order."], "caution": "Some of these results are doubtful; see the notes after them.", "values": {"magnetic_order": "antiferromagnetic", "kind_of_order_is_decided_in_this_method": false, "net_moment_μB_per_formula_unit": 0.0, "site_moments_μB": {"Ni1": [0.26, -0.26]}, "list_of_orders": [{"order": "parallel spins (0.1 μB on Ni)", "energy_meV_per_magnetic_atom": 0}, {"order": "the ground state's order (spins opposed in all of the Ni1–Ni1 pairs at 3.32 Å)", "energy_meV_per_magnetic_atom": 0.2}, {"order": "no moments", "energy_meV_per_magnetic_atom": 0.6}]}, "structure": {"cell": {"a": 11.01, "b": 7.125, "c": 8.183, "beta": 130.76}, "sites": [["Ni", "4g", 0, 0.2668, 0], ["Ni", "4i", 0.2655, 0, 0.512], ["Pt", "2c", 0, 0, 0.5], ["Se", "4i", 0.0197, 0, 0.8311], ["Se", "4i", 0.4652, 0, 0.1699], ["Se", "8j", 0.2193, 0.251, 0.6725]], "relaxed_in": "r²SCAN", "starting_structure": "a calculated one from the Alexandria database"}, "ground_state": {"method": "r²SCAN", "program": "dft", "energy_above_hull_meV_per_atom": 82}, "notes_on_the_results": {"notes": ["By their coarse meshes of k-points, the list's energies can be several meV off.", "The magnetic order is undecided, since the lowest states are too close to rank with confidence. The values are for one of them. Spins are opposed in all of the Ni1–Ni1 pairs at 3.32 Å and in all at 3.80 Å. The spins form alternating (110) layers, 2.5 to 2.9 Å apart. DFT often gives a metal weak moments that the real one lacks, so this one's may not be real.", "This is the lowest state found from nine collinear starts. The list's distances and energies, per magnetic atom, are from rougher runs with fewer k-points, on the structure relaxed from parallel spins. With the full k-points, and relaxed only where that promised a gain, this state lies 0.9 meV per magnetic atom below parallel spins. Relaxing this order promised next to no gain, so its structure is the one to which the parallel start relaxed. The atoms that count as magnetic here are half of the Ni.", "Its bands and formation energy have no values with spin–orbit coupling, since the further runs for that didn't find the crystal's magnetic state again.", "The sizes of their spin moments in μB with the coupling, and in brackets without it, are: Ni 0.00 (0.04 to 0.25), net 0.00 (0.63) per formula unit."]}}